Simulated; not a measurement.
{"subject": "A step of wet etching: the Ge–O bond of Ge(OH)₃–OSiH₃, attacked in water by water, helped by NH₃, with 3 further water molecules", "context": "The cluster is a free molecule that stands for one site of SiGe's oxide, with no lattice to hold it. The etchant is met in ammonia and the SC-1 clean. Clusters and etchants are crossed systematically, so this needn't be a workable etch, and one step's rate isn't a film's etch rate.", "cluster_smiles": "[OH][Ge:1]([OH])([OH])[O:2][SiH3]", "etchant_smiles": "[OH2:3].N", "numbered_atoms": "1 is the centre, 2 leaves it, and 3 or an atom like it attacks. Protons on N, O, S and halogens are free to move, so the names are of the starting forms.", "total_charge": 0, "method": {"search": "A learned potential (OrbMol-v2), with a correction for the solvent that we fitted to DFT, searched at random for the complexes, intermediates and saddles, with protons passing directly or by way of the other molecules. It kept only paths on which the named etchant breaks the named bond, though a water may bind the centre too, and which leave the cluster's other bonds whole. So an attack by another of the molecules, on another bond or on a capping group may be faster. Most of that search ran on a quicker network that we taught to copy the potential, which then refined the lowest. All structures are closed shells, so no path by way of radicals, or of the solid's own electrons and holes, was searched.", "structures_and_vibrations": "B3LYP-D4 in PySCF, in a C-PCM continuum of water with SMD's radii (but at least 2 Å for metals), then converged the lowest candidates, followed each saddle downhill to both its ends by relaxations in short steps, and gave the vibrations, by differences of its forces. Its basis is def2-SVP on H to F, and def2-TZVP on heavier atoms without the main groups' f functions, with diffuse functions on N, chalcogens and halogens. Every structure, vibration and energy here is from DFT or beyond. ", "energies": "Final energies are single points by PySCF, in the def2-TZVPD basis with density fitting, in SMD's continuum of water at 25 °C, with SMD18's radii for Br and I and at least 2 Å for each metal. Elements past Kr have def2's scalar-relativistic core potentials, and there is no other relativity, no spin–orbit coupling and no counterpoise correction. The second continuum is C-PCM, with 1.2 times the van der Waals radii (1.32 Å for H, and at least 2.4 Å for metals) and no surface tensions. The values in a vacuum are on the same structures. There most ions with two or more negative charges don't bind their last electrons, which only the basis holds in. CCSD(T) is a composite estimate of its basis limit in a vacuum, with ωB97M-V's solvation energy added: Hartree–Fock in quadruple zeta, MP2's correlation extrapolated from triple and quadruple zeta (both by PySCF), and Psi4's DLPNO-CCSD(T) less its local MP2 in triple zeta, with its normal cut-offs, but for a tight one on pairs and looser ones on triples. The bases are jun-cc-pV(n+d)Z for H, B to F and Al to Cl, cc-pwCVnZ for the d block, and aug-cc-pwCVnZ less its highest diffuse shell for the heavier p block, with core potentials from Cu on. The d block's outer cores and the heavier p block's d shells are correlated, and other cores are frozen. On 14 small reactions of ours, the local approximation was 0.014 eV (0.6% of their mean size) from canonical CCSD(T) on average, and at most 0.04 eV (3%), and bound every complex a little too weakly.", "charges_and_bond_orders": "Charges, Wiberg's bond orders (both in intrinsic atomic orbitals) and frontier levels are ωB97M-V's in SMD. Atoms are numbered by their lines in that point's own structure, and angles are in degrees.", "free_energies": "A free energy adds to each method's energy the zero-point and thermal terms of a rigid rotor and harmonic oscillator, with Grimme's free-rotor entropy for soft modes, at 1 mol/L. Each state is the lowest arrangement that was found for it, with no symmetry number or entropy of conformers, so values are for one bond. Changes of conformer and of hydrogen bonds, the moves of protons away from an intermediate's centre or within the reactants' and products' complexes, and a metal's uptake of water are all taken to be fast.", "barriers_and_rates": "The barrier is the largest rise in free energy along the path, from the separate reactants, their complex, or any intermediate that is reached before that rise's top. B3LYP-D4, with estimated thermal terms, judges which minima off the path are so reached. But where such a minimum seemed deep enough to raise the barrier, and its way in lay within about 30 kJ/mol of that top, ωB97M-V at 25 °C settles it for all methods. Every method's barrier is along the path that is lowest by ωB97M-V, which needn't be its own lowest. Rates are Eyring's, with no tunnelling or recrossing. The continuum is that of pure water at 25 °C at every temperature, which is a rough stand-in for a hot or concentrated bath, and its own entropy is counted in the energy. Bringing molecules together costs a gas's entropy here, so a barrier from the separate reactants probably grows too fast with temperature, by roughly 15 kJ/mol in 100 K, and these rates give no reliable activation energy."}, "known_errors": "These calculations missed their check against measurements, in every method. On 31 measured rates of molecules in water, ωB97M-V's barriers are 13 kJ/mol (17%) off on average, which is over a hundredfold in rate. It orders 49 of 53 clearly different pairs of molecules' rates rightly, but its differences are about as far off as the measured ones are large. Against 19 etch rates of Si, Ge and their compounds, each taken as one site's barrier, it's 27 kJ/mol (30%) off, and orders only 16 of 21 clear pairs rightly, so it doesn't predict selectivities. Its 22 activation energies are 30 kJ/mol (51%) too low on average. No molecule tested an oxidation, fluoride's attack on Si, or any bond of Si or Ge but Si–O, and nothing tested HfO₂, ZrO₂, a low-k film or any III–V compound but AlN. Water's own path also runs in such a bath, so a barrier above water's doesn't mean that this etchant slows the step. In our own tests, three new searches in place of the one, with an earlier and less thorough way of following them up, moved 102 barriers by 4 kJ/mol (6%) on average, 13 of them by over 10, and by at most 26. Converging and vibrating the structures again in a triple-zeta basis on every atom moved 21 smaller cases' barriers by 1.2 kJ/mol (1.4%) on average, and by at most 4. The forces leave out the grid's response. Adding it, on a finer grid, moved 34 structures' free energies by 0.3 kJ/mol on average (0.4% of a typical barrier), and by at most 3.", "separate_reactants": {"about": "The zero of every level is the cluster alone at 1 mol/L, and the etchant together with its waters at 1 mol/L, each in the continuum.", "cluster": {"centre": "Ge2", "centre's_charge": 1.8, "centre's_neighbours": [{"atoms": "Ge2–O5", "group": "O(Si), which leaves", "length_ang": 1.762, "bond_order": 0.74, "charge": -0.98, "hydrogen_bonds_accepted": 0}, {"atoms": "Ge2–O1", "group": "OH", "length_ang": 1.772, "bond_order": 0.78, "charge": -0.86, "hydrogen_bonds_accepted": 0, "angle_from_the_leaving_atom": 102}, {"atoms": "Ge2–O3", "group": "OH", "length_ang": 1.771, "bond_order": 0.78, "charge": -0.87, "hydrogen_bonds_accepted": 0, "angle_from_the_leaving_atom": 113}, {"atoms": "Ge2–O4", "group": "OH", "length_ang": 1.771, "bond_order": 0.78, "charge": -0.87, "hydrogen_bonds_accepted": 0, "angle_from_the_leaving_atom": 112}], "highest_filled_eV": -11.138, "lowest_empty_eV": 0.47, "imaginary_modes_counted_as_real_per_cm": ["2i"]}, "etchant_with_its_waters": {"molecules": "NH₃ + 4 H₂O", "highest_filled_eV": -10.638, "imaginary_modes_counted_as_real_per_cm": ["34i"]}}, "mechanism": "associative: the centre takes a new group, and the bond breaks afterwards", "lowest_path_found": [{"point": "the reactants' complex", "molecules": "GeSiH₅O₄⁻ + NH₄⁺ + 4 H₂O", "free_energy_at_25_C_kJ_per_mol": {"ωB97M-V": 26.2, "PBE0-D3(BJ)": 16.6, "r²SCAN-D4": 10.6, "LC-ωPBE-D3(BJ)": 26.2, "ωB97M-V in C-PCM": 26.8}, "energy_without_thermal_terms_by_ωB97M-V_kJ_per_mol": -54.7, "centre": "Ge2", "centre's_charge": 1.71, "centre's_neighbours": [{"atoms": "Ge2–O5", "group": "O(Si), which leaves", "length_ang": 1.817, "bond_order": 0.63, "charge": -0.98, "hydrogen_bonds_accepted": 1}, {"atoms": "Ge2–O1", "group": "O", "length_ang": 1.719, "bond_order": 1.0, "charge": -1.02, "hydrogen_bonds_accepted": 2, "angle_from_the_leaving_atom": 109}, {"atoms": "Ge2–O3", "group": "OH", "length_ang": 1.794, "bond_order": 0.74, "charge": -0.88, "hydrogen_bonds_accepted": 0, "angle_from_the_leaving_atom": 106}, {"atoms": "Ge2–O4", "group": "OH", "length_ang": 1.778, "bond_order": 0.77, "charge": -0.9, "hydrogen_bonds_accepted": 0, "angle_from_the_leaving_atom": 106}]}, {"point": "saddle 1", "what": "Between the two ends of its descents, Ge2–O10 forms and H26 moves from O10 to N8.", "unstable_mode_per_cm": "208i", "that_mode_mostly_changes": ["N8–H26", "O10–H26"], "free_energy_at_25_C_kJ_per_mol": {"ωB97M-V": 30.4, "PBE0-D3(BJ)": 28.7, "r²SCAN-D4": 16.7, "LC-ωPBE-D3(BJ)": 33.2, "ωB97M-V in C-PCM": 34.7}, "energy_without_thermal_terms_by_ωB97M-V_kJ_per_mol": -40.1, "centre": "Ge2", "centre's_charge": 1.72, "centre's_neighbours": [{"atoms": "Ge2–O5", "group": "O(Si), which leaves", "length_ang": 1.834, "bond_order": 0.62, "charge": -1.01, "hydrogen_bonds_accepted": 0}, {"atoms": "Ge2–O1", "group": "OH", "length_ang": 1.784, "bond_order": 0.74, "charge": -0.9, "hydrogen_bonds_accepted": 0, "angle_from_the_leaving_atom": 99}, {"atoms": "Ge2–O3", "group": "OH", "length_ang": 1.792, "bond_order": 0.76, "charge": -0.87, "hydrogen_bonds_accepted": 0, "angle_from_the_leaving_atom": 92}, {"atoms": "Ge2–O4", "group": "OH", "length_ang": 1.807, "bond_order": 0.71, "charge": -0.84, "hydrogen_bonds_accepted": 1, "angle_from_the_leaving_atom": 92}, {"atoms": "Ge2–O10", "group": "OH₂", "length_ang": 2.159, "bond_order": 0.32, "charge": -0.72, "hydrogen_bonds_accepted": 1, "angle_from_the_leaving_atom": 175}], "other_changing_bonds": [{"atoms": "N8–H26", "length_ang": 1.419, "bond_order": 0.33}, {"atoms": "O10–H26", "length_ang": 1.118, "bond_order": 0.53}]}, {"point": "intermediate 1", "what": "an adduct", "molecules": "GeSiH₇O₅⁻ + NH₄⁺ + 3 H₂O", "free_energy_at_25_C_kJ_per_mol": {"ωB97M-V": 8.2, "PBE0-D3(BJ)": 9.6, "r²SCAN-D4": -2.5, "LC-ωPBE-D3(BJ)": 12.4, "ωB97M-V in C-PCM": 8.5}, "energy_without_thermal_terms_by_ωB97M-V_kJ_per_mol": -78.9, "centre": "Ge2", "centre's_charge": 1.71, "centre's_neighbours": [{"atoms": "Ge2–O5", "group": "O(Si), which leaves", "length_ang": 1.902, "bond_order": 0.53, "charge": -0.99, "hydrogen_bonds_accepted": 1}, {"atoms": "Ge2–O1", "group": "OH", "length_ang": 1.895, "bond_order": 0.58, "charge": -0.88, "hydrogen_bonds_accepted": 1, "angle_from_the_leaving_atom": 177}, {"atoms": "Ge2–O3", "group": "OH", "length_ang": 1.816, "bond_order": 0.71, "charge": -0.88, "hydrogen_bonds_accepted": 0, "angle_from_the_leaving_atom": 89}, {"atoms": "Ge2–O4", "group": "OH", "length_ang": 1.823, "bond_order": 0.68, "charge": -0.86, "hydrogen_bonds_accepted": 1, "angle_from_the_leaving_atom": 90}, {"atoms": "Ge2–O9", "group": "OH", "length_ang": 1.825, "bond_order": 0.67, "charge": -0.86, "hydrogen_bonds_accepted": 1, "angle_from_the_leaving_atom": 89}]}, {"point": "saddle 2", "what": "Between the two ends of its descents, Ge2–O5 breaks.", "unstable_mode_per_cm": "75i", "that_mode_mostly_changes": ["Ge2–O5"], "free_energy_at_25_C_kJ_per_mol": {"ωB97M-V": 41.4, "PBE0-D3(BJ)": 36.8, "r²SCAN-D4": 26.7, "LC-ωPBE-D3(BJ)": 42.5, "ωB97M-V in C-PCM": 42.5}, "energy_without_thermal_terms_by_ωB97M-V_kJ_per_mol": -42.2, "centre": "Ge2", "centre's_charge": 1.74, "centre's_neighbours": [{"atoms": "Ge2–O5", "group": "O(Si), which leaves", "length_ang": 2.543, "bond_order": 0.16, "charge": -1.04, "hydrogen_bonds_accepted": 2}, {"atoms": "Ge2–O1", "group": "OH", "length_ang": 1.785, "bond_order": 0.76, "charge": -0.86, "hydrogen_bonds_accepted": 0, "angle_from_the_leaving_atom": 81}, {"atoms": "Ge2–O3", "group": "OH", "length_ang": 1.79, "bond_order": 0.73, "charge": -0.83, "hydrogen_bonds_accepted": 1, "angle_from_the_leaving_atom": 76}, {"atoms": "Ge2–O4", "group": "OH", "length_ang": 1.797, "bond_order": 0.73, "charge": -0.9, "hydrogen_bonds_accepted": 0, "angle_from_the_leaving_atom": 170}, {"atoms": "Ge2–O11", "group": "OH", "length_ang": 1.782, "bond_order": 0.75, "charge": -0.86, "hydrogen_bonds_accepted": 1, "angle_from_the_leaving_atom": 85}]}, {"point": "the products' complex", "molecules": "GeH₄O₄ + SiH₃O⁻ + NH₄⁺ + 3 H₂O", "free_energy_at_25_C_kJ_per_mol": {"ωB97M-V": 22.1, "PBE0-D3(BJ)": 8.9, "r²SCAN-D4": 2.9, "LC-ωPBE-D3(BJ)": 19.2, "ωB97M-V in C-PCM": 23.5}, "energy_without_thermal_terms_by_ωB97M-V_kJ_per_mol": -51.9, "centre": "Ge2", "centre's_charge": 1.77, "centre's_neighbours": [{"atoms": "Ge2–O5", "group": "O(Si), which leaves", "length_ang": 3.618, "bond_order": 0, "charge": -1.03, "hydrogen_bonds_accepted": 3}, {"atoms": "Ge2–O1", "group": "OH", "length_ang": 1.785, "bond_order": 0.75, "charge": -0.88, "hydrogen_bonds_accepted": 0}, {"atoms": "Ge2–O3", "group": "OH", "length_ang": 1.776, "bond_order": 0.76, "charge": -0.88, "hydrogen_bonds_accepted": 1}, {"atoms": "Ge2–O4", "group": "OH", "length_ang": 1.767, "bond_order": 0.8, "charge": -0.9, "hydrogen_bonds_accepted": 0}, {"atoms": "Ge2–O11", "group": "OH", "length_ang": 1.77, "bond_order": 0.79, "charge": -0.91, "hydrogen_bonds_accepted": 0}]}], "barrier": {"at_25_C_kJ_per_mol": {"ωB97M-V": 41.4, "PBE0-D3(BJ)": 36.8, "r²SCAN-D4": 29.2, "LC-ωPBE-D3(BJ)": 42.5, "ωB97M-V in C-PCM": 42.5}, "range_over_the_methods_kJ_per_mol": 13.3, "that_range_as_percent_of_ωB97M-V's_barrier": 32, "by_ωB97M-V_it_runs": "from the separate reactants to saddle 2", "its_parts_by_ωB97M-V_kJ_per_mol": {"energy_in_a_vacuum": -32.9, "the_continuum": -9.3, "zero_point_energy": 18.9, "thermal_enthalpy": -6.5, "minus_T_times_entropy": 71.2}, "the_same_rise_by_the_structures'_B3LYP-D4_kJ_per_mol": 35.6}, "rates": [{"celsius": 25, "barrier_by_ωB97M-V_kJ_per_mol": 41.4, "log10_of_the_rate_per_second_with_1_mol_per_L_of_etchant": {"ωB97M-V": 5.5, "PBE0-D3(BJ)": 6.4, "r²SCAN-D4": 7.7, "LC-ωPBE-D3(BJ)": 5.4, "ωB97M-V in C-PCM": 5.3}, "log10_of_the_dilute_rate_constant_from_the_separate_reactants_by_ωB97M-V_L_per_mol_s": 5.5}, {"celsius": 80, "barrier_by_ωB97M-V_kJ_per_mol": 54.4, "log10_of_the_rate_per_second_with_1_mol_per_L_of_etchant": {"ωB97M-V": 4.8, "PBE0-D3(BJ)": 5.5, "r²SCAN-D4": 7.0, "LC-ωPBE-D3(BJ)": 4.7, "ωB97M-V in C-PCM": 4.7}}], "net_reaction": {"about": "That bond's reaction with the neutral reagent, between separate molecules in the continuum with no explicit water, each at 1 mol/L but for water, which is pure. Against eight measured equilibria, ωB97M-V's net reactions are 28 kJ/mol (109%) too favourable for the four in which HF replaces a borate's OH, and 6 (47%) off on average for the rest.", "smiles": "O + [OH][Ge]([OH])([OH])[O][SiH3] >> O[SiH3] + [OH][Ge]([OH])([OH])[OH]", "free_energy_at_25_C_kJ_per_mol": {"ωB97M-V": 0.3, "PBE0-D3(BJ)": 0.3, "r²SCAN-D4": -0.8, "LC-ωPBE-D3(BJ)": 1.9, "CCSD(T)": 1.5, "ωB97M-V in C-PCM": 1.9}, "energy_without_thermal_terms_by_ωB97M-V_kJ_per_mol": 11.6}, "other_saddles_or_held_points": {"about": "These are the structures' own B3LYP-D4 energies, with no thermal terms, above the reactants' complex. None is on the paths above.", "list": [{"between": ["intermediate 1", "an adduct"], "is_a_saddle": true, "energy_kJ_per_mol": 25.8, "changing_bonds_ang": ["N–H 1.37", "O–H 1.15"]}, {"between": ["the products' complex", "an adduct"], "is_a_saddle": true, "energy_kJ_per_mol": 54.4, "changing_bonds_ang": ["Ge–O 2.58"]}, {"between": ["intermediate 1", "an adduct"], "is_a_saddle": true, "energy_kJ_per_mol": 54.5, "changing_bonds_ang": ["O–H 1.21", "O–H 1.21"]}]}, "starts_in_the_search": 10310, "series": ["Ge–OSiH₃, with OH or F on the centre, in which what changes is the number of F groups on the centre", "Ge(OH)₃–OSiH₃ with each etchant"], "structures_ang": {"the separate cluster": ["O 1.865 -1.162 -1.121", "Ge 0.266 -0.451 -0.840", "O -0.191 0.815 -1.991", "O -1.086 -1.580 -1.021", "O 0.420 0.152 0.808", "Si -0.483 0.978 1.921", "H 1.944 -1.561 -2.004", "H 0.478 1.516 -2.065", "H -0.996 -2.368 -0.460", "H -0.630 2.396 1.510", "H 0.240 0.899 3.210", "H -1.827 0.366 2.054"], "the reactants' complex": ["O -0.460 1.730 0.362", "Ge 0.294 1.479 -1.162", "O -0.188 2.595 -2.481", "O 2.066 1.601 -1.235", "O -0.124 -0.187 -1.755", "Si -0.895 -0.750 -3.102", "O 0.964 0.895 2.409", "N -2.240 -0.157 0.955", "O -0.196 -1.563 2.376", "O 1.128 -2.050 -0.044", "O 2.962 -0.088 0.732", "H 0.423 1.290 1.652", "H -1.108 2.887 -2.389", "H 2.480 1.014 -0.548", "H -2.253 -0.161 -3.221", "H -0.127 -0.433 -4.332", "H -1.008 -2.221 -2.956", "H 0.968 1.550 3.121", "H 2.406 0.302 1.443", "H -1.571 0.644 0.673", "H -3.029 0.202 1.500", "H -1.695 -0.830 1.528", "H 0.257 -0.706 2.579", "H -0.158 -2.094 3.186", "H 0.632 -1.999 0.803", "H 0.643 -1.454 -0.653", "H 2.430 -0.866 0.439", "H -2.600 -0.629 0.120"], "saddle 1": ["O -0.499 0.367 1.104", "Ge -0.897 -0.827 -0.161", "O -2.601 -0.881 -0.713", "O 0.424 -1.625 -1.102", "O -1.115 -2.299 0.911", "Si -0.821 -2.536 2.501", "O 2.679 -1.849 0.518", "N -1.759 2.932 -0.795", "O 1.969 1.822 -1.544", "O -0.614 0.799 -1.553", "O 2.187 0.861 1.049", "H 0.468 0.598 1.098", "H -2.799 -0.166 -1.335", "H 0.751 -1.038 -1.802", "H -1.099 -3.963 2.805", "H -1.691 -1.698 3.369", "H 0.596 -2.253 2.858", "H 1.877 -1.885 -0.054", "H 2.452 -2.379 1.297", "H -0.891 0.608 -2.464", "H -1.139 3.454 -0.171", "H -2.615 2.732 -0.271", "H 2.521 1.345 -2.181", "H 1.071 1.427 -1.635", "H -2.013 3.557 -1.564", "H -1.137 1.737 -1.241", "H 2.235 1.237 0.140", "H 2.461 -0.079 0.936"], "intermediate 1": ["O 1.193 -0.700 -2.144", "Ge 1.128 -0.526 -0.258", "O 2.833 -1.112 -0.039", "O -0.257 -1.708 -0.182", "O 1.012 -0.279 1.625", "Si 2.203 0.025 2.709", "O -0.857 0.367 -3.527", "N -1.976 1.504 0.221", "O 0.784 1.253 -0.470", "O -1.522 0.011 2.578", "O -2.482 -0.677 -1.527", "H 1.291 -1.626 -2.410", "H 3.248 -1.250 -0.905", "H -0.498 -1.874 0.743", "H 1.558 0.519 3.955", "H 2.985 -1.191 3.054", "H 3.149 1.068 2.232", "H -0.069 -0.034 -3.067", "H -0.879 -0.049 -4.402", "H -1.986 1.086 1.177", "H -0.980 1.661 -0.037", "H -2.359 0.801 -0.451", "H -1.466 0.443 3.443", "H 0.827 1.481 -1.413", "H -2.511 2.375 0.193", "H -0.581 -0.108 2.286", "H -1.753 -1.143 -1.056", "H -2.034 -0.318 -2.327"], "saddle 2": ["O -0.354 -1.356 -2.644", "Ge 0.516 -0.109 -1.710", "O -0.321 1.414 -1.280", "O 1.557 0.637 -2.970", "O -1.195 -0.801 0.040", "Si -2.793 -1.048 -0.088", "O 0.447 -2.661 0.938", "N -0.197 0.427 2.259", "O 1.380 3.322 -0.195", "O 2.373 1.204 1.334", "O 1.711 -0.747 -0.551", "H -0.884 -1.915 -2.053", "H -0.976 1.190 -0.595", "H 2.173 -0.004 -3.356", "H -3.514 0.162 -0.587", "H -3.108 -2.157 -1.041", "H -3.408 -1.412 1.223", "H 0.354 -3.490 0.444", "H -0.308 -2.081 0.630", "H 0.770 0.754 2.023", "H -0.771 1.229 2.538", "H -0.156 -0.237 3.038", "H 0.853 3.969 0.299", "H 0.722 2.718 -0.611", "H 2.109 2.026 0.860", "H -0.622 -0.044 1.404", "H 1.357 -1.489 0.004", "H 2.285 0.503 0.649"], "the products' complex": ["O 0.620 -1.722 -2.952", "Ge 1.090 -0.462 -1.778", "O -0.334 0.405 -1.164", "O 2.150 0.680 -2.611", "O -1.549 -0.959 0.647", "Si -3.150 -1.186 0.693", "O 0.284 -2.825 0.884", "N -0.100 0.461 2.378", "O 0.427 2.498 0.392", "O 2.823 2.722 -0.938", "O 2.006 -1.278 -0.503", "H -0.028 -1.399 -3.599", "H -0.854 -0.152 -0.477", "H 2.420 1.441 -2.031", "H -3.837 -0.593 -0.494", "H -3.515 -2.635 0.720", "H -3.774 -0.566 1.902", "H 0.033 -3.605 0.368", "H -0.484 -2.182 0.791", "H 0.160 1.312 1.843", "H -0.592 0.726 3.236", "H 0.748 -0.059 2.626", "H -0.184 3.249 0.345", "H 0.071 1.820 -0.241", "H 1.982 2.771 -0.420", "H -0.729 -0.142 1.750", "H 1.424 -1.895 0.023", "H 2.891 3.576 -1.392"]}, "run_times": ["search by a learned potential (OrbMol-v2) plus a model of solvation (28 atoms): 838 s on 32 vCPUs (AMD EPYC).", "convergence of saddles, with the descents to their ends, by B3LYP-D4 in C-PCM water, in PySCF, 6 runs (28 atoms): 505 to 1,867 s each on 8 vCPUs (AMD EPYC, Intel Xeon).", "relaxation of the lowest candidates by B3LYP-D4 in C-PCM water, in PySCF, 3 runs (28 atoms): 462 to 526 s each on 8 vCPUs (AMD EPYC, Intel Xeon).", "vibrations by B3LYP-D4 in C-PCM water, in PySCF, 5 runs (28 atoms): 466 to 733 s each on 32 vCPUs (AMD EPYC, Intel Xeon).", "def2-TZVPD single points in PySCF, in four functionals in SMD water, and in ωB97M-V also in C-PCM and a vacuum, 13 runs (3 to 28 atoms): 18 to 1,736 s each on 4 vCPUs (AMD EPYC, Intel Xeon).", "search by a learned potential (OrbMol-v2) plus a model of solvation, 2 runs (12 to 16 atoms): 72 to 433 s each on 16 vCPUs (AMD EPYC).", "relaxation of the lowest candidates by B3LYP-D4 in C-PCM water, in PySCF, 5 runs (3 to 16 atoms): 17 to 307 s each on 4 vCPUs (AMD EPYC, Intel Xeon).", "vibrations by B3LYP-D4 in C-PCM water, in PySCF, 5 runs (3 to 16 atoms): 7 to 275 s each on 4 vCPUs (AMD EPYC).", "search by a learned potential (OrbMol-v2) plus a model of solvation, 3 runs (3 to 9 atoms): 10 to 198 s each on 4 vCPUs (AMD EPYC, Intel Xeon)."]}